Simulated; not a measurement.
{"material": "amorphous Ba₂Ga₂O₅ on 4H-SiC", "family": "amorphous insulators on GaN and silicon carbide", "design": {"channel": "4H-SiC", "host": "Ba", "guest": "Ga", "share": 0.5, "nitrogen": 0}, "what": "one cell of amorphous Ba₂Ga₂O₅", "formula": "Ba24Ga24O60", "method": "Quenched from the melt with the learned potential PET-MAD, which also gave the vibrations, and relaxed with its cell in r²SCAN (our DFT code). The gap with vibrations is from one snapshot, so its difference from the gap at rest is noisy. A gap is at Γ. It passes over one filled level for every 20 anions, and up to as many empty ones that are spread over fewer than ten atoms. The optical permittivity is from r²SCAN in VASP.", "check_against_measurements": {"summary": "Barriers for holes were compared with 18 photoemission values from three groups, mostly of simple oxides on GaN. A change of insulator within one group's values was 0.63 eV off, against 1.03 eV for predicting no change, but among the metal oxides alone it was hardly better than predicting no change. Barriers for electrons failed the same check (1.6 eV off, no better than no change), and oxynitrides, the interface's own dipole and the other properties are unchecked.", "properties": {"barrier for holes": {"bar": "missed, with an error in a change of 0.63 eV, where 0.5 was allowed and predicting no change gives 1.03", "least_change_taken_as_resolved": "0.65 eV"}}, "failed": {"barrier for electrons": "an error in a change of 1.63 eV, against a bar of 0.50 and 1.60 for predicting no change"}}, "known_limit": "Against 12 measured cases on GaN and SiC, ten of this method's conduction edges were within about 0.8 eV, as often high as low. MgO's was about 3 eV too low, and that of an oxide of Al and Ti 1.5 eV too high. So a change in the barrier for electrons between insulators was no better than predicting none.", "caveats": ["By our own rule, a cell is partly crystallised if its cations' strongest Bragg peak is over half a perfect crystal's. Glassy ones have 0.15 to 0.4 of it, and some lie between.", "The hybrid's gaps of these glasses can miss those of real films by about 2 eV either way. Silica's is 9.9 eV against a measured 8.9 (Afanas'ev and Stesmans, 2000), and MgO's barriers on GaN are 2.3 eV for holes and 0.1 for electrons, against a measured 1.2 and 2.8 (Supardan and colleagues, 2019)."], "quench_ps": 13.8, "partly_crystallised": false, "density_g_cm3": 4.942, "optical_permittivity_zz": 3.225, "gap_ev": {"r2scan": 2.905, "hse06": 3.869, "dielectric_dependent_pbe0": 5.12, "dielectric_dependent_pbe0_with_vibrations": 5.037}, "cations": {"Ba": {"anions_around": 5.958, "median_bond_angstrom": 2.744}, "Ga": {"anions_around": 4.0, "median_bond_angstrom": 1.851}}, "largest_force_left_ev_angstrom": 0.06, "structure_from_learned_potential": {"lattice_angstrom": [[12.591, 0.0, 0.0], [0.0, 12.591, 0.0], [0.0, 0.0, 12.591]], "sites_fractional": [["O", 0.5944, 0.6939, 0.5546], ["O", 0.1236, 0.4672, 0.1975], ["Ba", 0.6445, 0.8474, 0.9389], ["O", 0.8957, 0.7495, 0.3323], ["O", 0.3803, 0.5093, 0.5976], ["Ga", 0.7606, 0.1204, 0.9104], ["O", 0.5329, 0.7993, 0.3121], ["Ga", 0.4023, 0.4841, 0.7459], ["O", 0.9486, 0.2495, 0.6257], ["Ba", 0.6685, 0.9398, 0.2123], ["O", 0.5646, 0.4059, 0.9506], ["Ga", 0.8907, 0.1025, 0.376], ["O", 0.4194, 0.8772, 0.514], ["Ga", 0.1718, 0.4965, 0.8426], ["O", 0.0115, 0.0295, 0.3945], ["Ga", 0.8844, 0.3288, 0.519], ["O", 0.2291, 0.5067, 0.3906], ["Ga", 0.6039, 0.5332, 0.8836], ["Ga", 0.0388, 0.5137, 0.0889], ["O", 0.0449, 0.0855, 0.1053], ["O", 0.769, 0.8707, 0.5482], ["O", 0.8061, 0.6346, 0.5451], ["Ga", 0.8149, 0.6281, 0.8041], ["Ba", 0.9231, 0.3623, 0.8169], ["Ga", 0.4858, 0.9152, 0.3867], ["Ba", 0.6316, 0.5035, 0.6086], ["O", 0.0521, 0.9486, 0.9154], ["Ga", 0.269, 0.8789, 0.5078], ["Ga", 0.8913, 0.1158, 0.6412], ["O", 0.8424, 0.6877, 0.9352], ["Ba", 0.0543, 0.7544, 0.9704], ["Ba", 0.0451, 0.2624, 0.214], ["Ga", 0.5435, 0.0181, 0.7632], ["Ba", 0.1683, 0.4569, 0.5778], ["Ba", 0.1769, 0.9892, 0.2748], ["O", 0.1085, 0.5442, 0.9648], ["O", 0.7965, 0.4828, 0.2995], ["O", 0.9898, 0.0121, 0.6497], ["O", 0.527, 0.9163, 0.0774], ["Ba", 0.4404, 0.7512, 0.6848], ["O", 0.8118, 0.0248, 0.0069], ["O", 0.7231, 0.5099, 0.8023], ["Ga", 0.8983, 0.7552, 0.1885], ["Ba", 0.1684, 0.9654, 0.7463], ["O", 0.3964, 0.0064, 0.3151], ["O", 0.4931, 0.8936, 0.8132], ["O", 0.3326, 0.6167, 0.2093], ["Ba", 0.3788, 0.819, 0.1702], ["Ba", 0.4125, 0.0436, 0.9743], ["O", 0.9452, 0.8743, 0.1229], ["Ba", 0.0178, 0.5756, 0.3472], ["O", 0.4738, 0.3591, 0.704], ["O", 0.6267, 0.0685, 0.877], ["Ba", 0.8906, 0.9119, 0.8033], ["O", 0.615, 0.0463, 0.638], ["O", 0.9261, 0.5589, 0.7396], ["O", 0.7122, 0.3182, 0.1531], ["O", 0.6069, 0.0036, 0.4115], ["Ga", 0.1282, 0.7063, 0.6757], ["Ba", 0.3624, 0.6589, 0.4125], ["O", 0.1171, 0.3785, 0.7795], ["Ga", 0.6946, 0.9935, 0.5273], ["O", 0.5041, 0.3216, 0.4623], ["O", 0.2937, 0.2776, 0.5723], ["Ga", 0.6844, 0.3551, 0.0154], ["O", 0.7516, 0.2669, 0.9201], ["Ba", 0.2856, 0.2521, 0.795], ["Ba", 0.3739, 0.2339, 0.3028], ["O", 0.1931, 0.1904, 0.3234], ["Ga", 0.1391, 0.025, 0.0029], ["Ga", 0.9146, 0.0177, 0.1166], ["O", 0.7481, 0.7461, 0.746], ["O", 0.2344, 0.0135, 0.5483], ["Ba", 0.7077, 0.6691, 0.3528], ["O", 0.0452, 0.7918, 0.7547], ["Ba", 0.4044, 0.5067, 0.0463], ["Ba", 0.6392, 0.2446, 0.7267], ["O", 0.8086, 0.0902, 0.5093], ["Ba", 0.9756, 0.857, 0.4954], ["O", 0.8402, 0.071, 0.2404], ["Ba", 0.1186, 0.1694, 0.5071], ["O", 0.4349, 0.1142, 0.7538], ["O", 0.2218, 0.1056, 0.9117], ["O", 0.9814, 0.641, 0.1399], ["O", 0.7532, 0.4921, 0.0459], ["Ga", 0.4117, 0.3628, 0.5641], ["O", 0.8243, 0.1208, 0.7734], ["O", 0.7548, 0.7299, 0.1482], ["Ga", 0.8141, 0.431, 0.1679], ["O", 0.2012, 0.5984, 0.7413], ["O", 0.9069, 0.2522, 0.3899], ["O", 0.2427, 0.9451, 0.074], ["O", 0.6099, 0.6442, 0.9793], ["Ga", 0.7212, 0.7449, 0.6028], ["O", 0.5023, 0.5791, 0.7884], ["O", 0.224, 0.815, 0.3871], ["Ba", 0.4221, 0.0973, 0.5454], ["O", 0.9414, 0.4042, 0.0984], ["O", 0.3441, 0.3875, 0.1886], ["Ba", 0.687, 0.2945, 0.3592], ["O", 0.24, 0.7912, 0.6258], ["O", 0.0515, 0.6524, 0.5584], ["O", 0.9616, 0.4537, 0.5185], ["Ga", 0.7474, 0.6369, 0.036], ["O", 0.745, 0.3441, 0.5532], ["Ga", 0.9292, 0.5769, 0.5957], ["Ga", 0.2603, 0.4919, 0.2486], ["O", 0.316, 0.4537, 0.8601]]}, "structure_after_r2scan": {"lattice_angstrom": [[12.699, -0.147, 0.348], [-0.147, 12.559, -0.482], [0.348, -0.482, 12.521]], "sites_fractional": [["O", 0.6102, 0.7005, 0.5615], ["O", 0.1068, 0.4808, 0.2023], ["Ba", 0.6247, 0.844, 0.9293], ["O", 0.8947, 0.7582, 0.339], ["O", 0.3836, 0.5165, 0.6003], ["Ga", 0.7515, 0.1186, 0.9131], ["O", 0.5071, 0.7672, 0.3154], ["Ga", 0.4104, 0.489, 0.7426], ["O", 0.9397, 0.25, 0.6374], ["Ba", 0.6503, 0.9601, 0.2094], ["O", 0.5667, 0.4067, 0.9406], ["Ga", 0.887, 0.0946, 0.3817], ["O", 0.4244, 0.8794, 0.5229], ["Ga", 0.1748, 0.5042, 0.8339], ["O", 0.002, 0.0199, 0.4007], ["Ga", 0.8825, 0.3196, 0.5298], ["O", 0.2537, 0.4658, 0.3759], ["Ga", 0.6077, 0.5351, 0.88], ["Ga", 0.0339, 0.5195, 0.0887], ["O", 0.0337, 0.0938, 0.1059], ["O", 0.7921, 0.8747, 0.6019], ["O", 0.8229, 0.6334, 0.5501], ["Ga", 0.8175, 0.6233, 0.8098], ["Ba", 0.9324, 0.3725, 0.8365], ["Ga", 0.5147, 0.8901, 0.4039], ["Ba", 0.6405, 0.5027, 0.5998], ["O", 0.044, 0.9499, 0.9149], ["Ga", 0.2788, 0.8861, 0.5016], ["Ga", 0.8919, 0.1112, 0.6473], ["O", 0.8445, 0.6892, 0.9414], ["Ba", 0.0494, 0.755, 0.9614], ["Ba", 0.0474, 0.2712, 0.219], ["Ga", 0.5389, 0.0208, 0.7633], ["Ba", 0.1711, 0.4515, 0.5688], ["Ba", 0.1404, 0.9775, 0.2563], ["O", 0.1025, 0.544, 0.9605], ["O", 0.7992, 0.4826, 0.2983], ["O", 0.001, 0.0221, 0.6516], ["O", 0.5075, 0.9163, 0.0779], ["Ba", 0.436, 0.7467, 0.6767], ["O", 0.8032, 0.0295, 0.0097], ["O", 0.7284, 0.5017, 0.799], ["Ga", 0.8954, 0.7659, 0.195], ["Ba", 0.1669, 0.9689, 0.7453], ["O", 0.4896, 0.0169, 0.3444], ["O", 0.4798, 0.8978, 0.8098], ["O", 0.3178, 0.6145, 0.2043], ["Ba", 0.3679, 0.8179, 0.1818], ["Ba", 0.398, 0.0397, 0.9773], ["O", 0.9483, 0.8837, 0.1318], ["Ba", 0.9785, 0.5742, 0.3501], ["O", 0.4782, 0.3628, 0.6894], ["O", 0.6185, 0.0643, 0.8839], ["Ba", 0.886, 0.9103, 0.8051], ["O", 0.609, 0.0387, 0.6319], ["O", 0.9357, 0.5606, 0.7451], ["O", 0.7013, 0.3262, 0.1461], ["O", 0.6611, 0.9055, 0.4199], ["Ga", 0.1321, 0.7068, 0.6668], ["Ba", 0.3515, 0.6526, 0.4075], ["O", 0.1253, 0.3816, 0.765], ["Ga", 0.71, 0.9713, 0.5426], ["O", 0.5173, 0.3498, 0.4437], ["O", 0.3045, 0.2817, 0.5485], ["Ga", 0.6794, 0.3634, 0.0107], ["O", 0.7512, 0.2669, 0.9178], ["Ba", 0.2881, 0.2543, 0.7959], ["Ba", 0.3513, 0.2749, 0.3104], ["O", 0.1833, 0.1751, 0.3145], ["Ga", 0.1309, 0.0305, 0.0004], ["Ga", 0.9046, 0.0217, 0.1145], ["O", 0.744, 0.7329, 0.7618], ["O", 0.2439, 0.0205, 0.5537], ["Ba", 0.6953, 0.6887, 0.3576], ["O", 0.0416, 0.7974, 0.7383], ["Ba", 0.404, 0.5104, 0.0376], ["Ba", 0.6414, 0.2496, 0.7347], ["O", 0.8101, 0.0809, 0.5188], ["Ba", 0.983, 0.8535, 0.5068], ["O", 0.8313, 0.0743, 0.247], ["Ba", 0.1191, 0.1611, 0.5096], ["O", 0.4421, 0.1261, 0.7619], ["O", 0.2151, 0.1133, 0.913], ["O", 0.9753, 0.6491, 0.1378], ["O", 0.754, 0.4985, 0.0467], ["Ga", 0.4197, 0.3721, 0.5525], ["O", 0.8119, 0.1029, 0.7729], ["O", 0.7531, 0.7419, 0.1587], ["Ga", 0.8113, 0.4332, 0.1595], ["O", 0.1998, 0.614, 0.7453], ["O", 0.9107, 0.2434, 0.3961], ["O", 0.2278, 0.9453, 0.063], ["O", 0.6109, 0.6438, 0.9874], ["Ga", 0.7352, 0.7413, 0.6176], ["O", 0.5109, 0.5838, 0.7909], ["O", 0.2448, 0.8341, 0.369], ["Ba", 0.4329, 0.1042, 0.5386], ["O", 0.9399, 0.403, 0.0871], ["O", 0.3182, 0.3794, 0.1525], ["Ba", 0.6979, 0.2948, 0.3514], ["O", 0.2421, 0.7861, 0.604], ["O", 0.0621, 0.6393, 0.5512], ["O", 0.9631, 0.4433, 0.5206], ["Ga", 0.7447, 0.6451, 0.0428], ["O", 0.7416, 0.3351, 0.5556], ["Ga", 0.9378, 0.5713, 0.6013], ["Ga", 0.2473, 0.4877, 0.2327], ["O", 0.3155, 0.466, 0.8539]]}, "run_times": ["r²SCAN and HSE06 on the channel's crystal in our DFT code (8 atoms): 8 s on 16 vCPUs (Intel Xeon).", "melt, quench and vibrations of the glass with PET-MAD, 6 runs (108 atoms): 1,733 to 1,853 s each on 4 vCPUs (AMD EPYC).", "r²SCAN relaxation of the glass in our DFT code, 6 runs (108 atoms): 305 to 753 s each on 16 vCPUs (AMD EPYC, Intel Xeon).", "levels of the glass in our DFT code, once with HSE06 and twice with dielectric-dependent PBE0, 6 runs (108 atoms): 420 to 962 s each on 16 vCPUs (AMD EPYC, Intel Xeon).", "melt and quench of the insulator on the channel with PET-MAD, 10 runs (279 atoms): 776 to 3,261 s each on 16 vCPUs (AMD EPYC, Intel Xeon).", "r²SCAN relaxation of the stack in our DFT code, 10 runs (375 atoms): 189 to 953 s each on 16 vCPUs (AMD EPYC, Intel Xeon)."]}